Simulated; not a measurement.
{"formula": "DyRu2Si2", "space_group": "I4/mmm", "property": "Bader charges", "method": {"name": "r²SCAN, with Bader's analysis of the density", "program": "our DFT code", "known_error": "In our tests on ten compounds of lanthanides with 4f in the core, our DFT code's charge on the lanthanide was 0.03 to 0.08 e higher than VASP's, and no other element's differed by more."}, "notes": ["A Bader charge is not an oxidation state: in a salt it's usually smaller, and in an alloy it also counts how the atoms share the space.", "Our own script averages the atoms' charges, and gives any maximum of the density on a bond between two like atoms of a non-metal or metalloid to those atoms.", "Electrons between the atoms, as in an electride, count as an atom's unless the density has a maximum there.", "The remaining notes are on the crystal's structure and ground state.", "Dy is calculated as trivalent, with its 4f electrons held in the core, so their moment and levels are left out. Its PAW file is pslibrary's, regenerated with an added f projector that was set by agreement with VASP."], "structure": {"cell": {"a": 4.162, "c": 9.508}, "sites": [["Dy", "2a", 0, 0, 0], ["Ru", "4d", 0, 0.5, 0.25], ["Si", "4e", 0, 0, 0.3675]], "relaxed_in": "r²SCAN", "starting_structure": "a measured one from the Crystallography Open Database"}, "values": {"mean_charges_e": {"Dy": 1.71, "Ru": -1.13, "Si": 0.27}, "mean_basin_volumes_Å3": {"Dy": 15.8, "Ru": 19.4, "Si": 13.9}}, "ground_state": {"method": "r²SCAN", "program": "our DFT code", "energy_above_hull_meV_per_atom": 0, "magnetic_order_without_4f_moments": "none"}, "run_times": {"this_property": ["Our DFT code, r²SCAN single point with Bader charges (5 atoms, 1,152 k-points): 17 s on 4 vCPUs (AMD EPYC)."]}}